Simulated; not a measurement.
{"formula": "MgZnSe2", "space_group": "I-42d", "property": "point defect", "of": {"defect": "Tb on Zn's site"}, "method": {"name": "r²SCAN+rVV10 supercell at one k-point, searched from several starting structures in PBEsol, corrected for its size, and set against HSE06's band edges, with the 4f electrons of Tb held in the core, as many as Tb³⁺ has", "program": "VASP 6.6.1, with our DFT code for the band edges and the permittivity, and pydefect 0.10.1 for the correction", "known_error": "This sort of defect wasn't checked systematically, but donors' levels deeper than 0.1 eV were 0.4 eV from measured ones on average, and anion vacancies' 0.6 eV; any level at which the 4f shell of Tb gains or loses an electron is missing, and so is any charge that needs one; formation energies were 0.5 eV off for Schottky and Frenkel pairs, nearly all in halides, and a like calculation of neutral oxygen vacancies was 0.8 eV off."}, "notes": ["Charges from +1 to −1 were calculated, in a supercell of 48 atoms whose images lie 10.8 Å apart. There, at one mean-value k-point, away from Γ, VASP relaxed eight defect structures with PBEsol, and then, with r²SCAN+rVV10, the best at each charge that the defect held. A relaxation stops, often at its first step in the second functional, once it is predicted to gain under 4 meV more in the first or 8 meV in the second, and that gain is counted. One that runs out of steps may have up to 50 meV left. The size correction (after Kumagai and Oba) uses a static permittivity of 7.8 to 7.9 by axis.", "The 4f electrons of Tb are held in the core, so any band edge, level or trapping that they would bring is left out.", "This Tb has its usual valence at a charge of +1, so at −1 the last electrons may be trapped on the host's atoms beside it. Only the nearest neighbours are listed, so longer bonds may be left out. HSE06 often makes so wide a gap too narrow, by a few tenths of an eV or, in the widest, by over 2 eV, so levels may lie further from one edge or both than is given, and one just inside the true gap may be missed. The edges' error also passes into the formation energies of charged states, and of those with a shallow or localised carrier.", "The remaining notes are on the crystal's structure and ground state.", "The gap in r²SCAN+rVV10 is typically 20 to 30% too narrow, by our tests."], "caution": "Some of these results are doubtful; see the notes after them.", "structure": {"cell": {"a": 5.8, "c": 11.514}, "sites": [["Mg", "4a", 0, 0, 0], ["Zn", "4b", 0, 0, 0.5], ["Se", "8d", 0.2657, 0.25, 0.125]], "relaxed_in": "r²SCAN+rVV10", "starting_structure": "a calculated one from the Alexandria database"}, "values": {"host_band_gap_eV": 3.06, "stable_charges": [1, -1], "further_charges_may_be_stable": true, "transition_levels": [{"charges": "+1/-1", "above_valence_band_eV": 2.93, "below_conduction_band_eV": 0.13}], "formation_energy_with_fermi_level_at_valence_band_top_eV": {"+1": -0.52, "-1": 5.33}, "formation_energy_with_fermi_level_in_mid_gap_eV": 1.01, "growth_for_these_energies": {"favours_the_defect": "most", "chemical_potentials_from_elements_at_0_K_eV": {"Tb": -3.05, "Zn": 0.0}, "in_equilibrium_with": ["the phases into which the crystal would decompose, in its place", "elemental Zn", "solid MgSe from the Materials Project", "solid Tb₂Se₃ from the Materials Project"]}}, "ground_state": {"method": "r²SCAN+rVV10", "program": "our DFT code", "energy_above_hull_meV_per_atom": 25, "magnetic_order": "none"}, "notes_on_the_results": {"notes": ["Aligned by the mean electrostatic potential, HSE06's valence-band top lies 0.34 eV below r²SCAN+rVV10's, and its conduction-band bottom 0.15 eV above r²SCAN+rVV10's, whose gap is 2.57 eV with the supercell's settings. Unless it is said below, a deep level stays put while those edges move, so its depth changes by that edge's shift.", "The level (+1/−1) takes more than one electron at once, but there the charge 0 lies 0.09 eV higher by a hydrogen-like estimate, so near that a negative U isn't shown.", "At a charge of +1, it has 4 Se at 2.71 Å, where Zn had 4 Se at 2.45 Å. At a charge of −1, it has 4 Se at 2.71 to 2.83 Å and 1 Zn at 2.86 Å, where Zn had 4 Se at 2.45 Å, and lies 0.3 Å off the site, and one Zn atom has moved 1.4 Å towards the defect's site.", "These energies put the crystal 25 meV per atom above its competing phases of other formulas, which is within the functional's error, so it is taken as level with them, which narrows the chemical potentials' range or fixes them.", "With the Fermi level less than 0.52 eV above the valence-band top its energy is below zero, so it would form until it had pushed the Fermi level back.", "Another form of this crystal is 1 meV per atom lower, so this one may be unstable to a distortion that this supercell can't hold."]}, "run_times": {"this_property": ["Our DFT code, r²SCAN single point, 2 runs (8 atoms): 7 s (75 k-points) and 12 s (200 k-points) on 4 vCPUs (AMD EPYC).", "Our DFT code, r²SCAN single point with band energies, 3 runs (8 atoms): from 9 s (75 k-points, bands at 3 k-points) to 16 s (75 k-points, bands at 49 k-points) on 4 vCPUs (AMD EPYC), summing to 34 s.", "Our DFT code, HSE06 single point (8 atoms, 75 k-points): 32 s on 16 vCPUs (AMD EPYC).", "Our DFT code, r²SCAN DFPT Γ-point phonons, permittivity and Born charges with their ground state (8 atoms, 75 k-points, further k-points of its own for the field's response): 28 s on 16 vCPUs (AMD EPYC).", "pydefect, finite-size charge corrections, 13 runs: 3 to 4 s each on 4 vCPUs, summing to 46 s.", "Its runs, timed or not, include those on the perfect crystal, and any on an element, but not those behind its hull of competing phases."]}}